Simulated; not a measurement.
{"formula": "K3Ta2AsSe11", "space_group": "Cc", "property": "relaxed structure and ground state", "method": {"name": "LDA", "program": "dft", "in_general": "The crystal is relaxed with density functional theory in a plane-wave PAW code, using LDA, the local density approximation, with spin. DFT starts from a learned potential's guess (PET-MAD or PET-OMat) where that lies near the starting structure, and from the starting structure too where the guess goes far. A few collinear magnetic orders are tried wherever a moment survives, and the relaxation keeps the starting symmetry unless such an order lowers it. All this is at 0 K, for perfectly ordered crystals, without zero-point energy, spin–orbit coupling, a Hubbard U or long-range dispersion forces.", "caveats": ["Its PAW files were made for PBE, and in tests two programs' LDA formation energies typically differed by 0.01 eV per atom, and by 0.02 in oxides."]}, "structure": {"cell": {"a": 14.576, "b": 12.559, "c": 9.627, "beta": 100.1}, "sites": [["K", "4a", 0, 0.0701, 0], ["K", "4a", 0.1159, 0.4169, 0.7562], ["K", "4a", 0.2427, 0.0732, 0.6581], ["Ta", "4a", 0.2003, 0.2277, 0.2694], ["Ta", "4a", 0.381, 0.2963, 0.0788], ["As", "4a", 0.4634, 0.1568, 0.8008], ["Se", "4a", 0.0387, 0.1695, 0.6646], ["Se", "4a", 0.0841, 0.316, 0.0731], ["Se", "4a", 0.1178, 0.3487, 0.4291], ["Se", "4a", 0.1251, 0.0735, 0.3299], ["Se", "4a", 0.2034, 0.2039, 0.0021], ["Se", "4a", 0.2949, 0.4729, 0.023], ["Se", "4a", 0.3073, 0.4074, 0.2555], ["Se", "4a", 0.3351, 0.2462, 0.4844], ["Se", "4a", 0.3704, 0.1526, 0.2839], ["Se", "4a", 0.3924, 0.327, 0.8158], ["Se", "4a", 0.3855, 0.0951, -0.0053]], "relaxed_in": "LDA", "starting_structure": "a measured one from the Crystallography Open Database", "before_relaxation": {"space_group": "Cc", "cell": {"a": 14.924, "b": 12.938, "c": 9.943, "beta": 100.32}, "sites": [["K", "4a", 0, 0.0675, 0], ["K", "4a", 0.1196, 0.4193, 0.7515], ["K", "4a", 0.2468, 0.0768, 0.6657], ["Ta", "4a", 0.2014, 0.2274, 0.272], ["Ta", "4a", 0.3861, 0.2904, 0.0871], ["As", "4a", 0.4651, 0.1494, 0.818], ["Se", "4a", 0.0383, 0.1704, 0.6733], ["Se", "4a", 0.0902, 0.3098, 0.0718], ["Se", "4a", 0.1208, 0.3481, 0.4265], ["Se", "4a", 0.1297, 0.0765, 0.3289], ["Se", "4a", 0.2062, 0.2015, 0.0126], ["Se", "4a", 0.3006, 0.4625, 0.0241], ["Se", "4a", 0.3089, 0.4046, 0.2488], ["Se", "4a", 0.3337, 0.2471, 0.4821], ["Se", "4a", 0.3703, 0.1554, 0.2944], ["Se", "4a", 0.3952, 0.3136, 0.828], ["Se", "4a", 0.4006, 0.0925, 0.0125]]}}, "values": {"volume_Å3_per_atom": 25.52, "density_g_per_cm3": 5.45, "formation_energy_eV_per_atom": -0.717, "band_gap_eV": 1.02, "least_direct_gap_eV": 1.11, "magnetic_order": "none"}, "measured": ["Measured at an unlisted temperature: a = 14.924 Å, b = 12.938 Å, c = 9.943 Å and β = 100.32° (Do and Kanatzidis, Journal of Alloys and Compounds 381, 41, 2004; COD 1536479). The relaxed volume is 8.1% smaller. In the measured cell, the relaxed fractional coordinates put every atom within 0.21 Å of its measured place."], "notes_on_the_results": {"notes": ["Relaxed K₃Ta₂AsSe₁₁: space group Cc, 34 atoms in the primitive cell, 25.52 Å³ per atom, 5.45 g/cm³", "Neighbours: K1 has 11 Se at 3.21 to 3.88 Å [1 more Se at 4.32 Å]. K2 has 12 Se at 3.27 to 4.13 Å and 1 As at 3.81 Å [2 more Se at 4.93 to 4.96 Å]. K3 has 9 Se at 3.17 to 3.83 Å and 1 As at 3.43 Å [1 more Se at 4.01 Å]. Ta1 and Ta2 have 7 Se at 2.34 to 2.82 Å [distorted TaSe₇ pentagonal bipyramid]. As has 3 Se (1 at 2.37, 1 at 2.39 and 1 at 2.47 Å) and 2 K at 3.43 and 3.81 Å. Se1 and Se4 have 1 Ta at 2.34 to 2.35 Å and 4 K at 3.17 to 3.60 Å. Se2 has 1 Se at 2.43 Å, 1 Ta at 2.56 Å (Se–Se–Ta 63°) and 3 K (1 at 3.35, 1 at 3.41 and 1 at 3.78 Å). Se3 has 1 As at 2.37 Å, 1 Ta at 2.60 Å (As–Se–Ta 100°) and 2 K at 3.27 and 3.38 Å. Se5 has 1 Se at 2.43 Å, 2 Ta at 2.60 and 2.82 Å and 4 K at 3.40 to 3.83 Å. Se6 and Se8 have 1 Se at 2.36 to 2.39 Å, 1 Ta at 2.56 to 2.60 Å (Se–Se–Ta 63°) and 2 K at 3.18 to 3.40 Å. Se7 has 1 Se at 2.36 Å, 2 Ta at 2.58 and 2.76 Å and 2 K at 3.34 and 3.56 Å. Se9 has 2 Se at 2.39 and 2.92 Å, 2 Ta at 2.63 and 2.70 Å and 2 K at 3.49 and 3.74 Å. Se10 has 1 As at 2.39 Å, 1 Ta at 2.60 Å (As–Se–Ta 92°) and 4 K at 3.73 to 4.13 Å. Se11 has 1 As at 2.47 Å, 1 Ta at 2.66 Å, 2 Se at 2.92 and 3.00 Å and 3 K (1 at 3.52, 1 at 3.54 and 1 at 3.83 Å). The shortest Ta–Ta distance is 3.57 Å and K–Ta 3.98 Å.", "Formation energy: −0.717 eV per atom, from bcc K (space group Im-3m), bcc Ta (space group Im-3m), grey As (space group R-3m) and trigonal Se (space group P3_121).", "Magnetism: no moments survive from a start with parallel spins.", "Band gap (LDA): 1.02 eV, indirect, from a point near k = (0.2, 0.6, −0.09) to a point near k = (0.83, 0, −0.58). At their nearest, the two edges' k-points lie 0.30 Å⁻¹ apart. The least direct gap is 1.11 eV, at a point near k = (0.33, 0.6, −0.22). Here k is in the reciprocal axes of the conventional cell."]}, "run_times": {"this_calculation": ["The learned potential PET-MAD, first guess at the structure, which DFT may not use (34 atoms): 11 s on 4 vCPUs (Intel Xeon).", "LDA single point (34 atoms, 12 k-points, spin-polarised): 76 s on 4 vCPUs (Intel Xeon).", "LDA single point (34 atoms, 45 k-points): 24 s on 16 vCPUs (AMD EPYC).", "LDA relaxation (34 atoms, 12 k-points, 10 steps): 77 s on 16 vCPUs (Intel Xeon).", "LDA single point with band energies, 3 runs (34 atoms, 12 k-points): from 39 s (bands at 30 k-points) to 64 s (bands at 59 k-points) on 16 vCPUs, summing to 2.5 min.", "Together these used 73 vCPU-minutes."]}}